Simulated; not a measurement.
{"formula": "Ba3AsP", "space_group": "P2_1/c", "property": "effective masses", "method": {"name": "r²SCAN+rVV10 without spin–orbit coupling or phonons, as the bare bands' conductivity masses, averaged over each edge's carriers at 300 K", "program": "The DFT code and BoltzTraP2 26.3.1", "known_error": "In our tests against HSE06 with spin–orbit coupling, r²SCAN's mean masses were 8% off for the electrons of 12 semiconductors and 13% off for the holes of nine, which were mostly too light."}, "notes": ["A carrier's mass is the harmonic mean over directions.", "The distance to the next band is the least at one k-point, among the states within 0.1 eV of the edge.", "Coordinates of k are in the reciprocal axes of the conventional cell."], "caution": "Some of these results are doubtful; see the notes after them.", "structure": {"cell": {"a": 9.278, "b": 8.899, "c": 9.068, "beta": 97.44}, "sites": [["Ba", "4e", 0.0706, 0.015, 0.231], ["Ba", "4e", 0.2888, 0.108, 0.5882], ["Ba", "4e", 0.3821, 0.6852, 0.5112], ["As", "4e", 0.0551, 0.7231, 0.0117], ["P", "4e", 0.4216, 0.0841, 0.2653]], "relaxed_in": "r²SCAN+rVV10", "starting_structure": "a calculated one from the Alexandria database"}, "values": {"electron_mass_mₑ": 1.3, "electron_masses_by_direction_mₑ": {"at 6° from a": 1.0, "at 6° from the normal to the ab plane": 1.4, "along b": 1.9}, "electron_density_of_states_mass_mₑ": 2.2, "effective_density_of_conduction_states_at_300_K_per_cm3": 8e+19, "conduction_bottom_at": "near k = (0.06, 0, 0.33)", "distance_to_the_next_conduction_band_eV": 0.0, "hole_mass_mₑ": 1.1, "hole_masses_by_direction_mₑ": {"along c": 0.45, "along b": 2.2, "normal to the bc plane": 38}, "hole_density_of_states_mass_mₑ": 2.1, "effective_density_of_valence_states_at_300_K_per_cm3": 7.8e+19, "valence_top_at": "Γ", "distance_to_the_next_valence_band_eV": 0.03}, "ground_state": {"method": "r²SCAN+rVV10", "program": "dft", "energy_above_hull_meV_per_atom": 45, "magnetic_order": "none"}, "notes_on_the_results": {"notes": ["HSE06 puts the conduction bottom at Γ, so the electrons' masses may differ from these.", "The remaining notes are on the crystal's structure and ground state.", "At its size, the gap in r²SCAN+rVV10 is typically 20 to 40% too narrow, by our tests, and can be under half the real one."]}, "run_times": {"this_property": ["r²SCAN+rVV10 single point with band energies, 6 runs (20 atoms, 36 k-points): from 19 s (bands at 32 k-points) to 85 s (bands at 320 k-points) on 16 vCPUs, summing to 5.0 min.", "BoltzTraP2, band interpolation and Boltzmann transport (20 atoms, 7 bands, 561 irreducible k-points): 12 s on 4 vCPUs (AMD EPYC).", "Together these used 81 vCPU-minutes."]}}